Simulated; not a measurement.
{"formula": "Ca3La", "space_group": "R-3m", "property": "relaxed structure and formation energy", "method": {"name": "r²SCAN", "program": "dft", "known_error": "On alloys and other crystals with few anions or none in our tests, it missed measured formation enthalpies by 0.05 eV per atom and volumes by 1.5% on average. Its competing phases and elements may have used any of our builds. Put on one zero, their energies agreed within 0.13 meV per atom in nine of ten, but about one magnetic run in fifty ended in another state."}, "notes": ["A learned potential took the relaxation's first steps, and DFT finished it. No distortion of lower symmetry was looked for, except any that an order of spins or orbitals brings, so the crystal may be unstable against one.", "The hull is built from a list of measured and predicted phases of these elements, in the same method. Most of those were relaxed by a learned potential and then loosely by DFT, which in a few left the potential's cell as it was.", "The states at the Fermi level are averaged over about 0.1 eV.", "A label such as Ca1 counts that element's sites, in the structure's order.", "The formation energy is relative to fcc Ca and double hcp La.", "r²SCAN can give a metal moments that are too large, or that the real one lacks, and can choose the wrong order."], "structure": {"cell": {"a": 3.85, "c": 39.206}, "sites": [["Ca", "3a", 0, 0, 0], ["Ca", "6c", 0, 0, 0.2496], ["La", "3b", 0, 0, 0.5]], "relaxed_in": "r²SCAN", "before_relaxation": {"source": "a calculated one from the Alexandria database", "space_group": "R-3m", "cell": {"a": 3.801, "c": 38.69}, "sites": [["Ca", "3a", 0, 0, 0], ["Ca", "6c", 0, 0, 0.2488], ["La", "3b", 0, 0, 0.5]]}}, "values": {"formation_energy_eV_per_atom": 0.03, "energy_above_hull_meV_per_atom": 30, "cohesive_energy_eV_per_atom": 2.52, "band_gap_eV": 0.0, "states_at_fermi_level_per_eV_per_atom": 0.92, "unenhanced_sommerfeld_coefficient_mJ_per_K2_per_mol_of_atoms": 2.16, "density_g_per_cm3": 2.56, "volume_Å3_per_atom": 41.95, "magnetic_order": "antiferromagnetic", "kind_of_order_is_decided_in_this_method": true, "net_moment_μB_per_formula_unit": 0.0, "dimensions_of_bonding": 3, "is_polar": false, "nearest_neighbours_Å": {"Ca–Ca": 3.85, "La–La": 3.85}, "neighbours": {"Ca1": "12 Ca (6 at 3.85 and 6 at 3.97 Å) [cuboctahedron]", "Ca2": "9 Ca (6 at 3.85 and 3 at 3.97 Å) and 3 La at 3.94 Å [cuboctahedron]", "La": "6 La at 3.85 Å and 6 Ca at 3.94 Å [cuboctahedron]"}, "lowest_mixture_of_other_formulas": [{"formula": "Ca", "share_of_atoms": 0.75}, {"formula": "La", "share_of_atoms": 0.25}], "energy_above_that_mixture_meV_per_atom": 30}, "notes_on_the_results": {"notes": ["Another structure of this formula, one from Alexandria in space group P4/nmm, lies 20 meV per atom below the crystal. That structure has a formation energy of 0.009 eV per atom and 42.1 Å³ per atom, and is listed with 8 atoms in its primitive cell. On its own mesh of k-points, that structure's gap is zero in r²SCAN."]}, "run_times": {"relaxation_and_ground_state": ["The learned potential PET-MAD, first guess at the structure, which DFT may not use (4 atoms): 11 s on 4 vCPUs (AMD EPYC).", "r²SCAN single point, 6 runs: from 5 s (4 atoms, 200 k-points, light settings) to 45 s (8 atoms, 100 k-points, spin-polarised, light settings) on 4 vCPUs (Intel Xeon), summing to 2.7 min.", "r²SCAN relaxation, 3 runs (spin-polarised): from 14 s (4 atoms, 256 k-points, 6 steps) to 30 s (8 atoms, 361 k-points, 5 steps) on 16 vCPUs, summing to 74 s.", "r²SCAN single point with band energies (8 atoms, 361 k-points, bands at 72 k-points, spin-polarised): 20 s on 16 vCPUs (AMD EPYC).", "Together these used 36 vCPU-minutes."]}}